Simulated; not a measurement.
{"formula": "PrFe4P12", "space_group": "Im-3", "property": "the elastic constants, and the bulk, shear and Young's moduli", "method": {"name": "small strains, starting from the crystal as relaxed in OFR2", "program": "VASP 6.6.1", "run_in": "OFR2", "as_run": ["VASP strained the relaxed crystal, in OFR2."], "in_general": "The cell is strained slightly along each independent direction, its atoms are relaxed, and the elastic constants are read from the stresses, in the ground state's own method and magnetic order. The moduli are Hill's means for a dense polycrystal at 0 K. They say how a perfect crystal gives at first, and nothing of when it yields or breaks. Our DFT code, VASP or ABINIT gives the forces and stresses, and our own scripts fit the constants to them. Outside our DFT code they also relax the atoms, and they correct VASP's stress for its cutoff.", "caveats": ["Our PAW files hold the 4f electrons of Pr in the core, as those of a trivalent ion, so its 4f moments and levels are left out unless a method treats that shell by name."]}, "notes": ["VASP strained the relaxed crystal, in OFR2."], "structure": {"cell": {"a": 7.788}, "sites": [["Pr", "2a", 0, 0, 0], ["Fe", "8c", 0.25, 0.25, 0.25], ["P", "24g", 0, 0.1515, 0.3526]], "relaxed_in": "OFR2", "starting_structure": "a measured one from the Crystallography Open Database"}, "values": {"bulk_modulus_in_GPa": 163, "shear_modulus_in_GPa": 124, "Young's_modulus_in_GPa": 297}, "notes_on_the_results": {"notes": ["Elastic constants in GPa (atoms relaxed under strains of about 2%): C₁₁ = 340, C₁₂ = 74.6, C₄₄ = 119.", "A polycrystal, by Hill's mean: bulk modulus 163 GPa, shear modulus 124 GPa, Young's modulus 297 GPa, Poisson's ratio 0.20."]}, "run_times": {"this_calculation": ["The learned potential PET-OMat, finite-difference Hessian to precondition DFT's relaxation, 2 runs (17 atoms): 12 to 13 s each on 4 vCPUs (AMD EPYC).", "VASP, OFR2 relaxation in a fixed cell for the elastic constants, 2 runs (17 atoms, 9×9×9 k-mesh, 3 steps): 21 to 33 min each on 32 vCPUs (AMD EPYC).", "Together these used 29 vCPU-hours."]}}